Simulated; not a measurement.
{"formula": "LiBiGe2O6", "space_group": "C2/c", "property": "relaxed structure and formation energy", "method": {"name": "r²SCAN", "program": "dft", "known_error": "On oxides and halides in our tests, it missed measured formation enthalpies by 0.07 eV per atom and volumes by 1% on average. Its competing phases and elements may have used any of our builds. Put on one zero, their energies agreed within 0.13 meV per atom in nine of ten, but about one magnetic run in fifty ended in another state."}, "notes": ["A learned potential took the relaxation's first steps, and DFT finished it. No distortion of lower symmetry was looked for, except any that an order of spins or orbitals brings, so the crystal may be unstable against one.", "The values with spin–orbit coupling rest on a further run, with no atom moved. All the others leave it out. In our tests on four compounds of Pb, formation energies lay 0.12 eV per atom below measured enthalpies on average without the coupling, and 0.03 below with it.", "The hull is built from a list of measured and predicted phases of these elements, in the same method. Most of those were relaxed by a learned potential and then loosely by DFT, which in a few left the potential's cell as it was.", "Without spin–orbit coupling, which lowers free atoms of Tl, Pb, Bi and Po, the cohesive energy is too high.", "A label such as O1 counts that element's sites, in the structure's order.", "Our list of phases has no other structure of this formula, so none was compared.", "With spin–orbit coupling a gap in r²SCAN is usually too narrow, so it needn't be nearer the real one than the gap without."], "structure": {"cell": {"a": 10.331, "b": 9.929, "c": 5.688, "beta": 109.84}, "sites": [["Li", "4e", 0, 0.23, 0.25], ["Bi", "4e", 0, 0.8786, 0.25], ["Ge", "8f", 0.1929, 0.4173, 0.7109], ["O", "8f", 0.1115, 0.2666, 0.5957], ["O", "8f", 0.1271, 0.0928, 0.1771], ["O", "8f", 0.1418, 0.4611, 0.9694]], "relaxed_in": "r²SCAN", "before_relaxation": {"source": "a calculated one from the Alexandria database", "space_group": "C2/c", "cell": {"a": 10.508, "b": 9.96, "c": 5.779, "beta": 110.2}, "sites": [["Li", "4e", 0, 0.2297, 0.25], ["Bi", "4e", 0, 0.8787, 0.25], ["Ge", "8f", 0.1952, 0.4181, 0.7101], ["O", "8f", 0.1151, 0.266, 0.5952], ["O", "8f", 0.1245, 0.0875, 0.175], ["O", "8f", 0.1431, 0.4599, 0.9673]]}}, "values": {"formation_energy_eV_per_atom": -1.746, "energy_above_hull_meV_per_atom": 63, "cohesive_energy_eV_per_atom": 4.61, "band_gap_eV": 3.31, "gap_is_direct": false, "least_direct_gap_eV": 3.48, "density_g_per_cm3": 5.53, "volume_Å3_per_atom": 13.72, "magnetic_order": "none", "formation_energy_with_spin_orbit_eV_per_atom": -1.694, "band_gap_with_spin_orbit_eV": 2.97, "least_direct_gap_with_spin_orbit_eV": 3.13, "dimensions_of_bonding": 3, "is_polar": false, "nearest_neighbours_Å": {"Ge–O": 1.73, "Li–O": 1.95, "Bi–O": 2.2}, "neighbours": {"Li": "4 O (2 at 1.95 and 2 at 2.03 Å) [LiO₄, with angles of 96, 97 and 158°]", "Bi": "6 O (2 at 2.20, 2 at 2.35 and 2 at 2.61 Å)", "Ge": "4 O at 1.73 to 1.78 Å [GeO₄ tetrahedron, angles 106 to 114°]", "O1": "1 Ge at 1.73 Å, 1 Li at 1.95 Å and 1 Bi at 2.20 Å", "O2": "1 Ge at 1.75 Å, 1 Li at 2.03 Å and 2 Bi at 2.35 and 2.61 Å", "O3": "2 Ge at 1.77 and 1.78 Å (136° apart)"}, "shortest_distances_of_other_pairs_Å": {"Li–Bi": 3.04, "Li–Ge": 3.28, "Ge–Ge": 3.28, "Bi–Ge": 3.6, "Bi–Bi": 3.73}, "lowest_mixture_of_other_formulas": [{"formula": "Li4Ge5O12", "space_group": "P-1", "share_of_atoms": 0.525, "formation_energy_eV_per_atom": -1.997, "structure_is_from": "the Materials Project"}, {"formula": "Bi4Ge3O12", "space_group": "I-43d", "share_of_atoms": 0.475, "formation_energy_eV_per_atom": -1.602, "structure_is_from": "the Materials Project"}], "energy_above_that_mixture_meV_per_atom": 63}, "notes_on_the_results": {"notes": ["Through its 4 O, Li shares edges with 3 Bi, and corners with 4 Ge. Through its 6 O, Bi shares edges with 3 Li and 2 Bi, and corners with 6 Ge. Through its 4 O, Ge shares corners with 2 Li, 3 Bi and 2 Ge (Ge–O–Ge 136°).", "The formation energy is relative to bcc Li, rhombohedral Bi, diamond Ge and O₂ molecules.", "No moments survive from a start with parallel spins.", "The band gap is indirect, from a point near k = (0, 0.33, 0) to the zone-boundary point k = (0, 1, 0). The least direct gap lies at a point near k = (0, 0.92, 0). Here k is in the reciprocal axes of the conventional cell.", "Without spin–orbit coupling, a wide gap in r²SCAN of an oxide of Bi is typically within about 10% of the measured edge of absorption."]}, "run_times": {"relaxation_and_ground_state": ["The learned potential PET-MAD, first guess at the structure, which DFT may not use (20 atoms): 23 s on 4 vCPUs (Intel Xeon).", "r²SCAN single point, 2 runs (20 atoms): 20 s (24 k-points) and 23 s (36 k-points, spin-polarised) on 4 vCPUs (Intel Xeon).", "r²SCAN single point (20 atoms, 144 k-points): 16 s on 16 vCPUs (Intel Xeon).", "r²SCAN relaxation (20 atoms, 36 k-points, 8 steps): 9 s on 16 vCPUs (Intel Xeon).", "r²SCAN single point with band energies, 2 runs (20 atoms, 36 k-points): 10 s (bands at 32 k-points) and 24 s (bands at 88 k-points) on 16 vCPUs (Intel Xeon).", "r²SCAN single point with band energies (20 atoms, 36 k-points, bands at 17 k-points): 16 s on 4 vCPUs (Intel Xeon).", "r²SCAN+SOC single point with band energies, 2 runs (20 atoms, 24 k-points): 7 s (bands at 13 k-points) and 20 s (with a search for the band edges over many further k-points) on 16 vCPUs.", "Together these used 28 vCPU-minutes."]}}